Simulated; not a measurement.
{"formula": "Hf2FePtSb2", "space_group": "I-42d", "property": "lattice thermal conductivity", "of": {"temperature_K": 600}, "method": {"name": "the phonons' Boltzmann equation with three-phonon, four-phonon and isotope scattering, and wave-like tunnelling between branches, on forces from r²SCAN", "program": "The DFT code, phono3py 4.13 and FourPhonon 1.3, with our own scripts for the force constants", "known_error": "In our test of r²SCAN near 300 K on 44 crystals that are bonded in three dimensions, it lay typically 13% above single crystals' measured values and 50% above polycrystals', and one in ten was off by a factor of 2."}, "notes": ["The crystal is taken as perfectly ordered, and any mixing of its elements on one kind of site, as in a solid solution, would usually lower the conductivity, and greatly if their masses differ widely.", "The conductivity is a mean over directions, for the perfect lattice as it is at 0 K, whether or not that survives to this temperature.", "The force constants were fitted to the forces in 118 randomly displaced supercells, with Born charges found by perturbation theory with r²SCAN.", "The strongest bonds set the cubic forces' share, which says little of a loosely held atom.", "The carriers' medians are weighted by the heat that each mode carries, and that of the free path needn't be the product of the other two. These medians follow whichever modes still carry the heat, so more scattering can raise them.", "Branches are counted from the lowest at each wavevector.", "The phonons' mesh has 810 wavevectors, and a listed mode's share of the heat is that of all its equivalent wavevectors together. The modes nearest Γ also stand for the longer waves that the mesh misses, so their shares, and those of the lowest frequencies, depend on the mesh.", "Tunnelling between branches is in the conductivity, and is left out of the shares of the heat and of the medians.", "Wavevectors q are in the reciprocal axes of the conventional cell.", "The values leave out spin–orbit coupling.", "The remaining notes are on the crystal's structure and ground state.", "The gap in r²SCAN is typically 20 to 30% too narrow, by our tests."], "values": {"conductivity_W_per_m_K": 4.8, "conductivity_by_axis_W_per_m_K": {"a": 4.9, "b": 4.9, "c": 4.5}, "isotopically_pure_conductivity_W_per_m_K": 4.8, "conductivity_in_100_nm_grains_W_per_m_K": 3.3, "conductivity_by_axis_within_one_100_nm_grain_W_per_m_K": {"a": 3.4, "b": 3.4, "c": 3.1}, "frequency_below_which_heat_is_carried_in_100_nm_grains_cm-1": {"50%": 64, "90%": 137}, "percent_of_heat_by_the_lowest_three_branches_in_100_nm_grains": 68, "lattice_thermal_diffusivity_mm2_per_s": 2.3, "isochoric_heat_capacity_MJ_per_m3_K": 2.06, "heat_carriers": {"median_free_path_nm": 33, "median_speed_km_per_s": 2.4, "median_lifetime_ps": 13, "percent_of_heat_capacity_that_carries_half_the_heat": 1.3}, "frequency_below_which_heat_is_carried_cm-1": {"50%": 56, "90%": 126}, "percent_of_heat_by_frequency_cm-1": {"0 to 20": 6, "20 to 40": 26, "40 to 60": 24, "60 to 80": 19, "80 to 100": 8, "100 to 120": 5, "120 to 140": 5, "140 to 160": 2, "over 160": 5}, "percent_of_heat_by_branch": {"1": 23, "2": 24, "3": 30, "4": 3, "5": 2, "6": 1, "7 to 36": 18}, "modes_that_carry_the_most_heat": [{"branch": 3, "at": "q = (1/9, 0, 1/5)", "equivalent_wavevectors": 8, "frequency_cm-1": 37, "speed_km_per_s": 4.4, "lifetime_ps": 37, "percent_of_heat": 4.3}, {"branch": 3, "at": "q = (1/9, 0, 0)", "equivalent_wavevectors": 4, "frequency_cm-1": 27, "speed_km_per_s": 4.6, "lifetime_ps": 54, "percent_of_heat": 4.1}, {"branch": 3, "at": "q = (1/9, 1/9, 1/5)", "equivalent_wavevectors": 8, "frequency_cm-1": 45, "speed_km_per_s": 4.3, "lifetime_ps": 22, "percent_of_heat": 2.3}, {"branch": 3, "at": "q = (2/9, 1/9, 1/5)", "equivalent_wavevectors": 16, "frequency_cm-1": 64, "speed_km_per_s": 4.0, "lifetime_ps": 14, "percent_of_heat": 2.0}, {"branch": 1, "at": "q = (1/9, 0, 0)", "equivalent_wavevectors": 4, "frequency_cm-1": 15, "speed_km_per_s": 2.5, "lifetime_ps": 87, "percent_of_heat": 1.9}, {"branch": 3, "at": "q = (1/9, 1/9, 0)", "equivalent_wavevectors": 4, "frequency_cm-1": 39, "speed_km_per_s": 4.4, "lifetime_ps": 30, "percent_of_heat": 1.8}, {"branch": 2, "at": "q = (1/9, 0, 1/5)", "equivalent_wavevectors": 8, "frequency_cm-1": 21, "speed_km_per_s": 2.5, "lifetime_ps": 44, "percent_of_heat": 1.7}, {"branch": 3, "at": "q = (0, 0, 1/5)", "equivalent_wavevectors": 2, "frequency_cm-1": 25, "speed_km_per_s": 4.6, "lifetime_ps": 50, "percent_of_heat": 1.7}], "heat_capacity_weighted_anharmonic_linewidth_percent_of_frequency": 1.2, "cubic_forces_at_classical_thermal_displacements_percent_of_harmonic": 17, "four_phonon_percent_of_heat_carrying_phonons_scattering": 5, "tunnelling_percent_of_conductivity": 5}, "structure": {"cell": {"a": 6.223, "c": 12.306}, "sites": [["Hf", "8d", 0.2409, 0.25, 0.125], ["Fe", "4a", 0, 0, 0], ["Pt", "4b", 0, 0, 0.5], ["Sb", "8d", 0.7705, 0.25, 0.125]], "relaxed_in": "r²SCAN", "starting_structure": "a calculated one from the Open Quantum Materials Database"}, "ground_state": {"method": "r²SCAN", "program": "dft", "energy_above_hull_meV_per_atom": 0, "magnetic_order": "none"}, "notes_on_the_results": {"notes": ["The conductivity would be 5% higher without four-phonon scattering, and unchanged in the relaxation-time approximation.", "Our own correction for the longest sound waves, which phono3py's mesh samples poorly, gives 10% of the conductivity.", "The grains' walls are taken to scatter every phonon. The conductivity in grains includes 0.22 W/(m K) of tunnelling, which was calculated again with the walls' scattering added to the modes' widths. The values by axis within one grain include tunnelling.", "Tunnelling isn't calculated again for the mean values without four-phonon scattering and with one isotope of each element, but is held at 0.22 W/(m K).", "By the fitted force constants, the lowest optical mode at Γ is 89 cm⁻¹, with 68% of its kinetic energy on Hf and 32% on Sb; and the lowest mode of the waves that double the cell, at the zone-boundary point q = (0, 0, 1), is 61 cm⁻¹, moving the atoms mostly perpendicular to c, with 45% of its kinetic energy on Hf, 27% on Sb and 24% on Pt. A mode can be low because its atoms are heavy, so these shares needn't show which atom is held most loosely.", "A separate calculation of its harmonic spectrum, by frozen waves, found no imaginary mode at its own wavevectors."]}, "run_times": {"this_property": ["Drawing of randomly displaced supercells: 1 s on 4 vCPUs (AMD EPYC).", "r²SCAN single point, 112 runs: from 14 s (36 atoms, 12 k-points) to 77 s (36 atoms, 18 k-points) on 16 vCPUs, summing to 57 min.", "r²SCAN single point, 10 runs (36 atoms, 9 k-points): 39 s to 1.8 min each on 4 vCPUs (Intel Xeon), summing to 11 min.", "r²SCAN DFPT permittivity and Born charges with their ground state (12 atoms, 5×5×5 k-mesh, further k-points of its own for the field's response): 32 s on 16 vCPUs (AMD EPYC).", "phono3py and FourPhonon, phonon Boltzmann transport with three-phonon scattering and randomly sampled four-phonon processes, after a fit of force constants to given forces (12 atoms, 810 three-phonon q-points): 3.5 min on 16 vCPUs (AMD EPYC).", "Together these used 17 vCPU-hours."]}}